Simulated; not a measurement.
{"material": "Al(111) on HfC(001) (rock salt structure)", "family": "metal films on conducting carbides and nitrides", "design": {"metal": "Al(111)", "substrate": "HfC(001)"}, "interface": "Al(111) on HfC(001) (rock salt structure)", "metal_structure": "fcc", "model": "A clean film on a clean face, at 0 K. It is strained to a common cell with at least six of its atoms to a layer, and never to a smaller one or a multiple of that, even where the two lattices match, so it usually meets the face at many different sites. The work of adhesion is the work to part them, or twice the metal's surface energy if that is less. The contact angle follows from it by the Young–Dupré equation.", "method": "r²SCAN+rVV10 with PAW at 450 eV, in the DFT code. The learned potential PET-MAD searched for the face's reconstruction and the film's placing, and DFT relaxed the lowest that it found, with the ceramic's lower half held and the film's outer layers rigid. There is no dipole correction. Each material's crystal and surface energy, and an insulator's band edges, were calculated once beforehand, and aren't among this design's timed runs.", "check_against_measurements": {"summary": "The work of adhesion was compared with published wetting, mostly read at second hand (Samsonov 1980, Xiao 1996, Nicholas 1998, Frage 2002, and others). Nearly all is of liquid drops, whose works were divided by 0.78, the median ratio of the liquids' measured tensions to the calculated surface energies. Only six pairs on these crystals were scored, too few for a verdict. Changes between Ag, Cu, Co and Ni on TiN were 0.89 J/m² off, against 1.68 for predicting none. The one change of substrate was 2.7 J/m² off, against a single doubtful angle for Co on ZrN, so the least change is supported only for a change of metal. On TiN and TiC, Ag, Cu, Co and Sn came out 0.5 to 1.2 J/m² too high. Pairs that reacted in the laboratory or were disputed were left out, though some are allowed here, such as Co on TiC. The angle was not scored, and the height is unchecked. Those six are all on the rock salt structure. Two that were found later, Cu on Mo₂C and Ag on Ti₂SnC, were missed by 0.1 and 0.2 J/m². The second was calculated to wet fully, so its value is just twice silver's surface energy. The other structures are unchecked, as are films of Sb, Bi and compounds.", "properties": {"work of adhesion": {"bar": "missed, with an error in a change of 1.30 J/m² where at most 0.45 was allowed, on 4 independent changes where 8 were needed", "least_change_taken_as_resolved": "1.5 J/m²"}}}, "caution": "Some of these results are doubtful; see the notes after them.", "work_of_adhesion_J_per_m2": 2.06, "work_to_part_J_per_m2": 2.12, "work_to_part_before_sides_relax_J_per_m2": 3.11, "work_to_part_by_PET_MAD_J_per_m2": 1.91, "given_back_as_sides_relax_J_per_m2": {"film": 0.97, "ceramic": 0.02}, "contact_angle_degrees": 0, "metal_surface_energy_J_per_m2": 1.03, "ceramic_surface_energy_mean_of_both_faces_J_per_m2": 2.18, "first_layer_above_highest_ceramic_atom_angstrom": 2.33, "first_layer_to_nearest_ceramic_atom": {"Al–C": {"least_angstrom": 2.0, "mean_angstrom": 2.59, "film_atoms": 15, "film_atoms_near_the_least": 10, "near_means_within_angstrom": 0.35}, "Al–Hf": {"least_angstrom": 2.83, "mean_angstrom": 3.02, "film_atoms": 15, "film_atoms_near_the_least": 15, "near_means_within_angstrom": 0.35}}, "in_the_top_angstrom_of_a_cell_of_the_bare_face": "1 C and 1 Hf", "area_angstrom2": 107.2, "film_principal_strains": [0.0381, -0.0011], "angle_as_laid_between_film_shortest_in_plane_bond_and_face_shortest_repeat_degrees": 4.4, "k_mesh": [3, 3, 1], "structure_relaxed_by_PET_MAD": {"cell_angstrom": [[3.274, 9.822, 0.0], [-9.822, 3.274, 0.0], [0.0, 0.0, 27.558]], "elements": ["C", "C", "C", "C", "C", "C", "C", "C", "C", "C", "Hf", "Hf", "Hf", "Hf", "Hf", "Hf", "Hf", "Hf", "Hf", "Hf", "C", "C", "C", "C", "C", "C", "C", "C", "C", "C", "Hf", "Hf", "Hf", "Hf", "Hf", "Hf", "Hf", "Hf", "Hf", "Hf", "C", "C", "C", "C", "C", "C", "C", "C", "C", "C", "Hf", "Hf", "Hf", "Hf", "Hf", "Hf", "Hf", "Hf", "Hf", "Hf", "C", "C", "C", "C", "C", "C", "C", "C", "C", "C", "Hf", "Hf", "Hf", "Hf", "Hf", "Hf", "Hf", "Hf", "Hf", "Hf", "Al", "Al", "Al", "Al", "Al", "Al", "Al", "Al", "Al", "Al", "Al", "Al", "Al", "Al", "Al", "Al", "Al", "Al", "Al", "Al", "Al", "Al", "Al", "Al", "Al", "Al", "Al", "Al", "Al", "Al", "Al", "Al", "Al", "Al", "Al", "Al", "Al", "Al", "Al", "Al", "Al", "Al", "Al", "Al", "Al", "Al", "Al", "Al", "Al", "Al", "Al", "Al", "Al", "Al", "Al", "Al", "Al", "Al", "Al", "Al"], "positions_angstrom": [[-4.911, 4.911, 5.5], [-4.911, 8.185, 5.5], [-4.911, 11.459, 5.5], [-1.637, 4.911, 5.5], [-1.637, 8.185, 5.5], [-1.637, 11.459, 5.5], [-8.185, 4.911, 5.5], [1.637, 4.911, 5.5], [1.637, 8.185, 5.5], [-1.637, 1.636, 5.5], [-6.548, 3.274, 5.581], [-6.548, 6.548, 5.581], [-6.548, 9.822, 5.581], [-3.274, 3.274, 5.581], [-3.274, 6.548, 5.581], [-3.274, 9.822, 5.581], [-0.0, 0.0, 5.581], [0.0, 3.274, 5.581], [0.0, 6.548, 5.581], [-0.0, 9.822, 5.581], [-6.548, 3.274, 7.819], [-6.548, 6.548, 7.819], [-6.548, 9.822, 7.819], [-3.274, 3.274, 7.819], [-3.274, 6.548, 7.819], [-3.274, 9.822, 7.819], [0.0, 0.0, 7.819], [0.0, 3.274, 7.819], [0.0, 6.548, 7.819], [0.0, 9.822, 7.819], [-4.911, 4.911, 7.819], [-4.911, 8.185, 7.819], [-4.911, 11.459, 7.819], [-1.637, 4.911, 7.819], [-1.637, 8.185, 7.819], [-4.911, 1.637, 7.819], [-8.185, 4.911, 7.819], [1.637, 4.911, 7.819], [1.637, 8.185, 7.819], [-1.637, 1.637, 7.819], [-4.91, 4.911, 10.145], [-4.915, 8.183, 10.167], [-4.913, 11.46, 10.131], [-1.634, 4.904, 10.162], [-1.641, 8.182, 10.13], [-4.91, 1.635, 10.132], [-8.184, 4.912, 10.138], [1.64, 4.911, 10.176], [1.636, 8.185, 10.17], [-1.636, 1.634, 10.172], [-6.54, 3.275, 10.095], [-6.542, 6.567, 10.119], [-6.549, 9.825, 10.132], [-3.264, 3.272, 10.119], [-3.277, 6.544, 10.115], [-3.285, 9.821, 10.104], [-0.011, -0.0, 10.117], [0.0, 3.276, 10.127], [0.004, 6.546, 10.128], [0.007, 9.826, 10.118], [-6.544, 3.284, 12.4], [-6.542, 6.542, 12.456], [-6.537, 9.843, 12.452], [-3.283, 3.266, 12.442], [-3.273, 6.538, 12.425], [-3.279, 9.825, 12.404], [0.021, 0.006, 12.438], [0.018, 3.256, 12.447], [-0.016, 6.557, 12.437], [-0.026, 9.827, 12.437], [-4.913, 4.904, 12.354], [-4.902, 8.186, 12.422], [-4.883, 11.476, 12.335], [-1.63, 4.884, 12.391], [-1.669, 8.199, 12.318], [-4.921, 1.644, 12.328], [-8.156, 4.896, 12.317], [-8.178, 8.205, 12.426], [1.627, 8.203, 12.412], [-1.645, 1.628, 12.433], [-8.281, 14.649, 15.491], [-8.264, 11.642, 15.504], [-5.01, 18.428, 15.471], [-6.247, 16.136, 14.446], [-10.165, 16.377, 14.484], [-10.239, 13.078, 14.468], [-10.181, 10.087, 14.428], [-8.04, 17.671, 15.521], [-13.036, 16.302, 14.454], [-13.091, 13.32, 14.435], [-14.637, 11.282, 15.475], [-9.711, 19.477, 14.429], [-6.275, 13.058, 14.458], [-16.111, 13.332, 14.459], [-13.207, 19.478, 14.492], [-7.111, 15.962, 17.5], [-7.262, 13.173, 17.498], [-7.614, 10.269, 17.585], [-4.589, 17.061, 17.574], [-9.779, 17.406, 17.478], [-10.03, 14.608, 17.483], [-10.175, 11.84, 17.445], [-6.936, 18.892, 17.535], [-12.068, 18.986, 17.316], [-12.328, 16.178, 17.254], [-12.535, 13.284, 17.13], [-9.414, 20.226, 17.298], [-14.57, 17.705, 16.361], [-14.816, 14.94, 17.425], [-15.122, 12.171, 17.702], [-6.274, 17.331, 19.755], [-6.492, 14.494, 19.755], [-6.71, 11.656, 19.755], [-6.928, 8.819, 19.755], [-8.674, 18.859, 19.755], [-8.893, 16.022, 19.755], [-9.111, 13.184, 19.755], [-9.329, 10.346, 19.755], [-11.076, 20.387, 19.755], [-11.294, 17.549, 19.755], [-11.512, 14.712, 19.755], [-11.73, 11.874, 19.755], [-13.695, 19.077, 19.755], [-13.913, 16.24, 19.755], [-14.131, 13.402, 19.755], [-8.165, 14.566, 22.058], [-8.383, 11.729, 22.058], [-5.328, 18.714, 22.058], [-5.546, 15.876, 22.058], [-10.566, 16.094, 22.058], [-10.784, 13.257, 22.058], [-11.003, 10.419, 22.058], [-7.947, 17.404, 22.058], [-12.967, 17.622, 22.058], [-13.185, 14.785, 22.058], [-13.404, 11.947, 22.058], [-10.348, 18.932, 22.058], [-5.764, 13.038, 22.058], [-15.805, 13.475, 22.058], [-12.749, 20.46, 22.058]]}, "structure_relaxed_by_DFT": {"cell_angstrom": [[3.274, 9.822, 0.0], [-9.822, 3.274, 0.0], [0.0, 0.0, 27.558]], "elements": ["C", "C", "C", "C", "C", "C", "C", "C", "C", "C", "Hf", "Hf", "Hf", "Hf", "Hf", "Hf", "Hf", "Hf", "Hf", "Hf", "C", "C", "C", "C", "C", "C", "C", "C", "C", "C", "Hf", "Hf", "Hf", "Hf", "Hf", "Hf", "Hf", "Hf", "Hf", "Hf", "C", "C", "C", "C", "C", "C", "C", "C", "C", "C", "Hf", "Hf", "Hf", "Hf", "Hf", "Hf", "Hf", "Hf", "Hf", "Hf", "C", "C", "C", "C", "C", "C", "C", "C", "C", "C", "Hf", "Hf", "Hf", "Hf", "Hf", "Hf", "Hf", "Hf", "Hf", "Hf", "Al", "Al", "Al", "Al", "Al", "Al", "Al", "Al", "Al", "Al", "Al", "Al", "Al", "Al", "Al", "Al", "Al", "Al", "Al", "Al", "Al", "Al", "Al", "Al", "Al", "Al", "Al", "Al", "Al", "Al", "Al", "Al", "Al", "Al", "Al", "Al", "Al", "Al", "Al", "Al", "Al", "Al", "Al", "Al", "Al", "Al", "Al", "Al", "Al", "Al", "Al", "Al", "Al", "Al", "Al", "Al", "Al", "Al", "Al", "Al"], "positions_angstrom": [[-4.911, 4.911, 5.5], [-4.911, 8.185, 5.5], [-4.911, 11.459, 5.5], [-1.637, 4.911, 5.5], [-1.637, 8.185, 5.5], [-1.637, 11.459, 5.5], [-8.185, 4.911, 5.5], [1.637, 4.911, 5.5], [1.637, 8.185, 5.5], [-1.637, 1.636, 5.5], [-6.548, 3.274, 5.581], [-6.548, 6.548, 5.581], [-6.548, 9.822, 5.581], [-3.274, 3.274, 5.581], [-3.274, 6.548, 5.581], [-3.274, 9.822, 5.581], [0.0, 0.0, 5.581], [0.0, 3.274, 5.581], [0.0, 6.548, 5.581], [0.0, 9.822, 5.581], [-6.548, 3.274, 7.819], [-6.548, 6.548, 7.819], [-6.548, 9.822, 7.819], [-3.274, 3.274, 7.819], [-3.274, 6.548, 7.819], [-3.274, 9.822, 7.819], [0.0, 0.0, 7.819], [0.0, 3.274, 7.819], [0.0, 6.548, 7.819], [0.0, 9.822, 7.819], [-4.911, 4.911, 7.819], [-4.911, 8.185, 7.819], [-4.911, 11.459, 7.819], [-1.637, 4.911, 7.819], [-1.637, 8.185, 7.819], [-4.911, 1.637, 7.819], [-8.185, 4.911, 7.819], [1.637, 4.911, 7.819], [1.637, 8.185, 7.819], [-1.637, 1.637, 7.819], [-4.907, 4.912, 10.14], [-4.914, 8.182, 10.155], [-4.91, 11.459, 10.126], [-1.63, 4.9, 10.149], [-1.64, 8.181, 10.12], [-4.908, 1.638, 10.122], [-8.182, 4.913, 10.137], [1.642, 4.914, 10.161], [1.64, 8.187, 10.154], [-1.632, 1.633, 10.154], [-6.542, 3.275, 10.089], [-6.547, 6.558, 10.11], [-6.55, 9.822, 10.116], [-3.264, 3.269, 10.105], [-3.276, 6.541, 10.101], [-3.279, 9.819, 10.092], [-0.004, -0.001, 10.105], [0.006, 3.27, 10.114], [0.001, 6.545, 10.112], [0.006, 9.821, 10.103], [-6.542, 3.282, 12.411], [-6.539, 6.543, 12.473], [-6.538, 9.836, 12.463], [-3.27, 3.258, 12.447], [-3.273, 6.534, 12.425], [-3.275, 9.824, 12.41], [0.022, 0.0, 12.451], [0.019, 3.258, 12.461], [-0.007, 6.553, 12.44], [-0.012, 9.823, 12.43], [-4.906, 4.901, 12.345], [-4.899, 8.187, 12.396], [-4.881, 11.468, 12.325], [-1.628, 4.882, 12.37], [-1.663, 8.195, 12.308], [-4.916, 1.636, 12.318], [-8.155, 4.895, 12.327], [-8.181, 8.207, 12.403], [1.629, 8.198, 12.387], [-1.639, 1.62, 12.4], [-8.278, 14.629, 15.466], [-8.27, 11.638, 15.49], [-5.068, 18.448, 15.48], [-6.247, 16.13, 14.46], [-10.149, 16.359, 14.478], [-10.223, 13.072, 14.448], [-10.183, 10.106, 14.424], [-8.036, 17.668, 15.51], [-13.001, 16.291, 14.459], [-13.032, 13.304, 14.445], [-14.567, 11.308, 15.473], [-9.673, 19.501, 14.42], [-6.266, 13.032, 14.467], [-16.121, 13.319, 14.471], [-13.196, 19.521, 14.502], [-7.096, 15.948, 17.488], [-7.287, 13.165, 17.498], [-7.628, 10.281, 17.594], [-4.59, 17.094, 17.59], [-9.763, 17.436, 17.494], [-10.002, 14.631, 17.497], [-10.162, 11.841, 17.47], [-6.953, 18.88, 17.559], [-12.067, 19.016, 17.372], [-12.341, 16.197, 17.395], [-12.531, 13.313, 17.266], [-9.414, 20.252, 17.383], [-14.518, 17.725, 16.308], [-14.841, 14.936, 17.439], [-15.157, 12.153, 17.7], [-6.288, 17.334, 19.754], [-6.506, 14.496, 19.754], [-6.724, 11.659, 19.754], [-6.942, 8.821, 19.754], [-8.689, 18.862, 19.754], [-8.907, 16.024, 19.754], [-9.125, 13.186, 19.754], [-9.344, 10.349, 19.754], [-11.09, 20.39, 19.754], [-11.308, 17.552, 19.754], [-11.526, 14.714, 19.754], [-11.744, 11.877, 19.754], [-13.709, 19.08, 19.754], [-13.927, 16.242, 19.754], [-14.146, 13.405, 19.754], [-8.179, 14.569, 22.057], [-8.398, 11.731, 22.057], [-5.342, 18.716, 22.057], [-5.56, 15.878, 22.057], [-10.58, 16.097, 22.057], [-10.799, 13.259, 22.057], [-11.017, 10.422, 22.057], [-7.961, 17.406, 22.057], [-12.981, 17.625, 22.057], [-13.2, 14.787, 22.057], [-13.418, 11.95, 22.057], [-10.362, 18.934, 22.057], [-5.778, 13.041, 22.057], [-15.819, 13.478, 22.057], [-12.763, 20.462, 22.057]]}, "work_of_adhesion_is_capped": "The calculated work to part is larger than the metal's own work of cohesion, so the work of adhesion is the latter. The work to part is the interface's, and a margin of under about 0.1 J/m² doesn't settle which would break first.", "notes_on_the_results": {"warnings": ["The first layer's atoms have moved sideways against one another by 0.8 Å in rms, so that layer has turned or rearranged under the rest of the film, and the results are for that structure. In PET-MAD this placing takes 1.91 J/m² to part, against a median of 1.94 for all 16."]}, "run_times": ["search of a film's placings with PET-MAD (140 atoms): 187 s on 16 vCPUs (AMD EPYC).", "r²SCAN+rVV10 relaxation of a slab, 6 runs (60 to 140 atoms): 77 to 545 s each on 16 vCPUs (AMD EPYC, Intel Xeon)."]}